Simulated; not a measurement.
{"formula": "PrB2O4Cl", "space_group": "P-1", "property": "band gap under pressure", "method": {"name": "r²SCAN, from cells of slightly less and more volume with the shape and atoms relaxed, at 0 K", "program": "our DFT code", "known_error": "In our tests of r²SCAN on nine mostly stiff crystals without moments, the gap's dE/d ln V was on average 1.0 eV from the measured one and its dE/dP 7 meV per GPa, though a soft crystal's error per GPa can be many times that; none of those tests used our PAW files with 4f in the core."}, "notes": ["The remaining notes are on the crystal's structure and ground state.", "Pr is calculated as trivalent, with its 4f electrons held in the core, so their moment and levels are left out. Its PAW file is pslibrary's, regenerated with an added f projector that was set by agreement with VASP.", "Pr's filled 4f level can really lie above the anions' bands, and narrow the gap greatly.", "The gap in r²SCAN is usually too narrow, unless a real 4f level lies inside it."], "caution": "Some of these results are doubtful; see the notes after them.", "values": {"gap_slope_with_pressure_meV_per_GPa": null, "gap_slope_with_log_volume_eV": null, "least_direct_gap_slope_with_log_volume_eV": null, "hydrostatic_bulk_modulus_GPa": 76.6}, "structure": {"cell": {"a": 4.218, "b": 6.573, "c": 8.125, "alpha": 82.1, "beta": 89.05, "gamma": 72.12}, "sites": [["Pr", "2i", 0.2118, 0.0321, 0.2215], ["B", "2i", 0.1692, 0.3489, 0.8533], ["B", "2i", 0.4339, 0.4376, 0.1934], ["O", "2i", 0.0956, 0.464, 0.176], ["O", "2i", 0.163, 0.1525, 0.9206], ["O", "2i", 0.3681, 0.7639, 0.7915], ["O", "2i", 0.4823, 0.3726, 0.8175], ["Cl", "2i", 0.1463, 0.2019, 0.5424]], "relaxed_in": "r²SCAN", "starting_structure": "a measured one from the Crystallography Open Database"}, "ground_state": {"method": "r²SCAN", "program": "our DFT code", "energy_above_hull_meV_per_atom": 0, "band_gap_eV": 5.73, "magnetic_order_without_4f_moments": "none"}, "notes_on_the_results": {"notes": ["With 2% less and more volume (steps of 0.02 in ln V), and the shape and atoms relaxed, the pressure changes by +1.61 and −1.45 GPa, which is a bulk modulus of 76.6 GPa. Each 1% of volume changes a by 0.19%, b by 0.18% and c by 0.58%, and the angles too.", "The r²SCAN gap changes by +63 meV when squeezed and by −79 meV when stretched. Those make no single slope. The squeezed side alone gives a dE/d ln V of −3.16 eV and the stretched side −3.97, and neither counts as a result.", "The least direct gap changes by +58 meV when squeezed and by −67 meV when stretched. Those make no single slope. The squeezed side alone gives a dE/d ln V of −2.91 eV and the stretched side −3.37, and neither counts as a result."]}, "run_times": {"this_property": ["Our DFT code, r²SCAN relaxation in a fixed cell, 9 runs (16 atoms, 180 k-points): from 15 s (4 steps) to 35 s (6 steps) on 16 vCPUs (AMD EPYC), summing to 3.9 min.", "Our DFT code, r²SCAN single point with band energies, 3 runs (16 atoms, 48 k-points): from 7 s to 11 s (both of those: bands at 53 k-points) on 16 vCPUs (AMD EPYC), summing to 26 s.", "Together these used 69 vCPU-minutes."]}}